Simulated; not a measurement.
{"formula": "Rb3AgPb2F9", "space_group": "P-3m1", "property": "electric field gradients and quadrupole couplings", "method": {"name": "r²SCAN", "program": "dft", "known_error": "In our tests on 74 crystals, none a known magnet or with a U, 83 quadrupole couplings lay typically 10% from the measured ones, but small ones can be far off, and in four salts with nearly degenerate d orbitals Fe's Mössbauer splittings were mostly 1.6 to 3 times too large."}, "notes": ["The gradients are for atoms at rest. Vzz is the tensor's principal value of largest size. A coupling is the size of eQVzz/h, for the isotope's tabulated quadrupole moment Q (Stone, IAEA, INDC(NDS)-0833, 2021). A site's number counts its element's sites in the structure's order.", "Spin–orbit coupling is left out, which can move the gradients at and beside Pb. In our tests it moved some heavy elements' by next to nothing, and Bi's in Bi₂Se₃ by over half.", "We haven't compared a gradient at Pb with measurement, so the known error doesn't cover it.", "The gradients are those of the magnetic state, whose order, uneven filling of the orbitals or slight distortion can give a site a gradient or an asymmetry that the structure's symmetry forbids. Where it makes a site's atoms differ, the largest is given. An NQR line leaves out the hyperfine field of that order, which would split it.", "The remaining notes are on the crystal's structure and ground state.", "Without a U, r²SCAN can turn an insulating oxide or halide with moments into a metal.", "r²SCAN can give a metal moments that are too large, or that the real one lacks, and can choose the wrong order."], "caution": "Some of these results are doubtful; see the notes after them.", "structure": {"cell": {"a": 6.524, "c": 8.123}, "sites": [["Rb", "1a", 0, 0, 0], ["Rb", "2d", "1/3", "2/3", 0.3547], ["Ag", "1b", 0, 0, 0.5], ["Pb", "2d", "1/3", "2/3", 0.824], ["F", "3e", 0.5, 0, 0], ["F", "6i", 0.1646, 0.8354, 0.6602]], "relaxed_in": "r²SCAN", "starting_structure": "a calculated one from the Alexandria database"}, "values": {"sites": {"Rb1": {"Vzz_1e21_V_per_m2": -0.56, "asymmetry": 0.0, "Vzz_axis": "along c", "isotope": "87Rb", "quadrupole_coupling_size_MHz": 1.81, "highest_NQR_line_MHz": 0.907}, "Rb2": {"Vzz_1e21_V_per_m2": 0.69, "asymmetry": 0.0, "Vzz_axis": "along c", "isotope": "87Rb", "quadrupole_coupling_size_MHz": 2.22, "highest_NQR_line_MHz": 1.11}, "Ag": {"Vzz_1e21_V_per_m2": 0.24, "asymmetry": 0.0}, "Pb": {"Vzz_1e21_V_per_m2": -1.22, "asymmetry": 0.0}, "F1": {"Vzz_1e21_V_per_m2": 5.81, "asymmetry": 0.06}, "F2": {"Vzz_1e21_V_per_m2": 7.94, "asymmetry": 0.0}}}, "ground_state": {"method": "r²SCAN", "program": "dft", "energy_above_hull_meV_per_atom": 55, "magnetic_order": "antiferromagnetic"}, "notes_on_the_results": {"notes": ["At Ag, Pb, F1 and F2, a coarser mesh of k-points may change the gradient by up to a quarter, or by 0.04 × 10²¹ V/m² where it is small.", "The remaining notes are on the crystal's structure and ground state.", "The ground state's Fermi level lies about 0.3 eV below a gap of about 3.7 eV, with 2 holes between them for every 30 atoms."]}, "run_times": {"this_property": ["r²SCAN single point with electric field gradients, 2 runs (30 atoms, spin-polarised): 41 s (144 k-points) and 89 s (243 k-points) on 16 vCPUs (Intel Xeon)."]}}